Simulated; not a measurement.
{"conductor": "Mo (bcc)", "boundary": "Σ9 (221)[1-10] symmetric tilt boundary", "disorientation_deg": 38.9, "guest": "C", "series": ["The resistance that guests add to the Σ9 (221)[1-10] symmetric tilt boundary of Mo (bcc)", "The resistance that C adds to conductors' grain boundaries"], "method": "Landauer transmission at zero bias between two semi-infinite perfect crystals, from plane-wave PAW DFT in our DFT code, in r²SCAN, PBEsol and LAK (the meta-GGA of Lebeda, Aschebrock and Kümmel), all on one structure. The junction's potential comes from a slab of 95 atoms, with about 15 Å or more of each crystal, k-points that span 38 Å or more, a Gaussian smearing of 0.1 eV and no search for lower electronic states. Each crystal's potential comes from a bulk run of its own. The plane waves fade out smoothly around 450 eV in r²SCAN, 390 eV in PBEsol and 570 eV in LAK. The conductance per area, G, is averaged over the electrons' energies at 300 K, with the atoms at rest, and is summed over 908 inequivalent k-points in r²SCAN, which the program refined. With G₁ and G₂ the perfect crystals' ballistic conductances, the specific resistance is 1/G − (1/G₁ + 1/G₂)/2, a formula that takes the arriving electrons' directions to be randomised. 1 fΩ m² is 10⁻¹⁵ Ω m². Those sizes and methods are of the cell with 3.36 guests per nm². The clean boundary has the same cutoffs, in its own repeat.", "structure_found_by": "The clean boundary is flat, ordered and at 0 K. 2,427 trials on interatomic potentials, ranked by the learned potential PET-MAD, proposed its forms. r²SCAN relaxed the best in a periodic bicrystal, whose boundaries are about 13 Å apart, and this is the lowest that ended soundly, or the simplest that ties with it. It was then set between two perfect crystals at r²SCAN's lattice, which were held at the offset of that bicrystal's grains, and r²SCAN relaxed the 20 Å between them again, in a slab with about 7 Å or more of each. At 1.12 guests per nm², a learned potential proposed the guest's sites, r²SCAN relaxed 19 of them, and the lowest sound one was taken. Each denser cell starts from that site in a smaller repeat, with no new search, so it needn't be the lowest form at its coverage, and whether it would form wasn't calculated. Every cell was relaxed as a bicrystal with guests at one of its two boundaries, whose grains could part and slide, and then between perfect crystals as the clean one was. The guests are an ordered array, and not a random one. The dilute guest had no moment over 0.1 μB, so no cell has spin.", "tests": "On 15 ordered grain boundaries in 11 conductors, 25 Å of each crystal in the slab changed the resistance by at most 0.5%. Relaxing a region about 10 Å thicker around each of those boundaries changed its resistance by at most 2%. As a second code, SIESTA with TBtrans repeated 200 of our smaller ordered boundaries in PBEsol, on the same structures and by the same formula. Of those, 95 had a guest, and 183 were drawn at random. It gave no result on 2 more. Our DFT code's whole resistance differed from SIESTA's by a median 1.3%, and by at most 20%. In seven null tests, in which the guest was the host's own atom in a shaken supercell, the resistance came within 1.5% of the clean boundary's, and our margin for a real change is twice that. Without the refined run, what the guests add in the main method moved by a median 0.2% of the clean boundary's resistance, and by at most 3%, in 51 cells of 19 cases. A null test at copper's coherent twin was then 3.6% off, so without that run the margin is 7% at a boundary that reflects under a tenth.", "lab_check": "We found no usable measurement of what a known amount of an impurity adds to a boundary's resistance. On elemental metals' clean boundaries this method missed its lab check, as in earlier studies, since real polycrystals resisted up to several times as much.", "the_dilute_site": {"about": "In r²SCAN, PBEsol and RPBE, on r²SCAN's structures, scaled to each method's lattice, at a fixed length and at 0 K. A negative energy favours the boundary over the guest's lowest site in the bulk. In 20 tests, twice the area moved such an energy by about 0.04 eV on average (3 to 6% of the mean size), and by 0.2 eV at most. The lab check above isn't of these energies.", "sort": "an added atom", "distance_from_the_boundary's_plane_A": 0.55, "segregation_energy_eV": {"r²SCAN": -2.23, "PBEsol": -2.19, "RPBE": -2.04}}, "by_coverage": [{"guests_per_nm2": 1.12, "guests'_spacing_along_their_rows_and_between_those_A": [9.5, 9.4], "doubts": ["Some of these results are doubtful; see the notes after them."], "results": {"r²SCAN": {"specific_resistance_fOhm_m2": 0.878, "conductance_per_fOhm_m2": 0.5836, "perfect_crystal's_ballistic_conductance_per_fOhm_m2": 1.2, "percent_of_channels_reflected": 51.2, "program's_estimate_of_the_k_sum's_error_in_the_conductance_percent": 0.8}, "PBEsol": {"specific_resistance_fOhm_m2": 0.835, "conductance_per_fOhm_m2": 0.6088, "perfect_crystal's_ballistic_conductance_per_fOhm_m2": 1.24, "percent_of_channels_reflected": 50.8, "program's_estimate_of_the_k_sum's_error_in_the_conductance_percent": 0.8}, "LAK": {"specific_resistance_fOhm_m2": 0.927, "conductance_per_fOhm_m2": 0.557, "perfect_crystal's_ballistic_conductance_per_fOhm_m2": 1.15, "percent_of_channels_reflected": 51.6, "program's_estimate_of_the_k_sum's_error_in_the_conductance_percent": 0.8}}, "clean_boundary's_specific_resistance_fOhm_m2": {"r²SCAN": 0.894, "PBEsol": 0.846, "LAK": 0.944}, "added_resistance_fOhm_m2": {"r²SCAN": -0.016, "PBEsol": -0.011, "LAK": -0.018}, "added_as_percent_of_the_clean": {"r²SCAN": -2, "PBEsol": -1, "LAK": -2}, "agreement": "The change is within our margin of 3% in every method.", "in_r²SCAN": {"guest's_neighbours_within_1.25_times_its_shortest_bonds_A": {"Mo": [2.09, 2.11, 2.11, 2.12, 2.13, 2.16]}, "widening_over_the_clean_boundary_A": 0.05, "grains'_slide_from_the_start_A": 0.03, "largest_change_in_a_distance_under_3.5_A_from_the_start_A": 0.03, "guest's_Bader_charge_e": -1.54}, "notes_on_the_results": {"doubts": ["In r²SCAN and PBEsol and LAK this cell or the clean one lacks the second, refined self-consistent run, so their difference is less sure."]}}, {"guests_per_nm2": 3.36, "guests'_spacing_along_their_rows_and_between_those_A": [4.5, 6.7], "doubts": ["Some of these results are doubtful; see the notes after them."], "results": {"r²SCAN": {"specific_resistance_fOhm_m2": 0.988, "conductance_per_fOhm_m2": 0.5485, "perfect_crystal's_ballistic_conductance_per_fOhm_m2": 1.2, "percent_of_channels_reflected": 54.2, "program's_estimate_of_the_k_sum's_error_in_the_conductance_percent": 0.8}, "PBEsol": {"specific_resistance_fOhm_m2": 0.924, "conductance_per_fOhm_m2": 0.5772, "perfect_crystal's_ballistic_conductance_per_fOhm_m2": 1.24, "percent_of_channels_reflected": 53.4, "program's_estimate_of_the_k_sum's_error_in_the_conductance_percent": 0.8}, "LAK": {"specific_resistance_fOhm_m2": 1.07, "conductance_per_fOhm_m2": 0.5155, "perfect_crystal's_ballistic_conductance_per_fOhm_m2": 1.15, "percent_of_channels_reflected": 55.2, "program's_estimate_of_the_k_sum's_error_in_the_conductance_percent": 0.8}}, "clean_boundary's_specific_resistance_fOhm_m2": {"r²SCAN": 0.894, "PBEsol": 0.846, "LAK": 0.944}, "added_resistance_fOhm_m2": {"r²SCAN": 0.094, "PBEsol": 0.078, "LAK": 0.126}, "added_as_percent_of_the_clean": {"r²SCAN": 11, "PBEsol": 9, "LAK": 13}, "agreement": "All 3 methods with a value have it raise the resistance, by 9% to 13%.", "in_r²SCAN": {"guest's_neighbours_within_1.25_times_its_shortest_bonds_A": {"Mo": [2.09, 2.1, 2.12, 2.12, 2.15, 2.16]}, "widening_over_the_clean_boundary_A": 0.14, "grains'_slide_from_the_start_A": 0.13, "largest_change_in_a_distance_under_3.5_A_from_the_start_A": 0.12, "guest's_Bader_charge_e": -1.53}, "notes_on_the_results": {"doubts": ["In r²SCAN and PBEsol and LAK this cell or the clean one lacks the second, refined self-consistent run, so their difference is less sure."]}}], "the_boundary": {"about": "In r²SCAN, for the clean boundary in the periodic bicrystal. A bond joins atoms within 3.8 Å. An atom is disturbed if its neighbours lie, as a root mean square, over a tenth of the shortest bond from their places in either grain.", "lattice_constants_A": [3.151, 3.151, 3.151], "energy_J_m2": 2.258, "excess_volume_A3_per_A2": 0.25, "repeat's_area_A2": 29.8, "the_boundary's_plane_is": "no mirror or glide plane", "disturbed_atoms_per_nm2": 33.6, "net_bonds_missing_per_nm2": 13.4, "shortest_distances_A": {"bicrystal": {"Mo–Mo": 2.41}, "bulk": {"Mo–Mo": 2.73}}}, "structure_at_3.36_guests_per_nm2": {"guest's_place_among_the_atoms_between_counted_from_0": 19, "repeat_in_the_plane_A": [[4.4559, 0.0, 0.0], [2.2279, 6.6838, 0.0]], "lower_crystal": {"fills_the_heights_below_A": 3.035, "vectors_A": [[-4.4559, 0.0, 0.0], [-2.2279, -6.6838, 0.0], [-2.2279, -1.4853, 0.5251]], "atoms_A": [["Mo", 2.232, 1.359, 6.449]]}, "atoms_between_A": [["Mo", 4.461, 3.586, 3.298], ["Mo", 2.233, 2.107, 3.824], ["Mo", 4.46, 0.62, 4.345], ["Mo", 4.46, 5.822, 4.867], ["Mo", 2.233, 4.339, 5.398], ["Mo", 4.46, 2.85, 5.924], ["Mo", 2.234, 1.359, 6.439], ["Mo", 2.233, 6.561, 6.976], ["Mo", 4.461, 5.077, 7.507], ["Mo", 2.231, 3.586, 8.01], ["Mo", 4.466, 2.105, 8.533], ["Mo", 2.239, 0.618, 9.072], ["Mo", 2.236, 5.818, 9.602], ["Mo", 4.443, 4.333, 10.124], ["Mo", 2.235, 2.824, 10.619], ["Mo", 4.466, 1.447, 11.081], ["Mo", 4.478, 6.505, 11.768], ["Mo", 2.167, 4.924, 12.112], ["Mo", 4.453, 0.774, 13.435], ["C", 3.542, 5.742, 13.479], ["Mo", 2.199, 2.346, 13.48], ["Mo", 4.39, 3.826, 13.967], ["Mo", 2.077, 5.133, 14.878], ["Mo", 2.167, 0.002, 15.176], ["Mo", 4.38, 1.556, 15.806], ["Mo", 2.151, 2.963, 16.252], ["Mo", 4.348, 4.479, 16.82], ["Mo", 2.142, 5.966, 17.365], ["Mo", 2.145, 0.766, 17.876], ["Mo", 4.371, 2.258, 18.381], ["Mo", 2.132, 3.739, 18.928], ["Mo", 4.368, 5.231, 19.444], ["Mo", 4.366, 0.031, 19.976], ["Mo", 2.139, 1.518, 20.494], ["Mo", 4.363, 3.0, 21.02], ["Mo", 2.139, 4.484, 21.54], ["Mo", 4.364, 5.965, 22.07]], "upper_crystal": {"fills_the_heights_above_A": 22.331, "vectors_A": [[4.4559, 0.0, 0.0], [2.2279, 6.6838, 0.0], [2.2279, 1.4853, 0.5251]], "atoms_A": [["Mo", 4.365, 5.226, 19.442]]}}, "run_times": ["r²SCAN relaxation between two leads, in our DFT code (63 atoms): 13 s on one H200.", "r²SCAN relaxation of a bicrystal and its third vector, in our DFT code, 2 runs (144 to 145 atoms): 137 to 181 s each on 32 vCPUs (AMD EPYC, AMD EPYC 9755).", "r²SCAN relaxation between two leads, in our DFT code, 2 runs (63 to 187 atoms): 90 to 907 s each on 32 vCPUs (AMD EPYC 9755, Intel Xeon).", "r²SCAN transmission in our DFT code, 3 runs (95 to 283 atoms): 70 to 710 s each on one H100.", "PBEsol transmission in our DFT code, 3 runs (95 to 283 atoms): 67 to 521 s each on one H100.", "LAK transmission in our DFT code, 3 runs (95 to 283 atoms): 82 to 807 s each on one H100.", "r²SCAN relaxation of a bicrystal and its third vector, in our DFT code, 2 runs (48 to 49 atoms): 133 to 418 s each on 16 vCPUs (Intel Xeon)."]}